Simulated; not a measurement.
{"formula": "Fe2Rh9Ir", "space_group": "P4/mmm", "property": "magnetocrystalline anisotropy and orbital moments", "method": {"name": "r²SCAN with spin–orbit coupling, in the projected form, by second variation, summed by tetrahedra", "program": "dft", "known_error": "On 20 ferromagnetic metals in our tests, given their measured structures and orders, it had the measured easy direction for 16 and the anisotropy constant within a factor of two for 10, but another order can reverse its sign. r²SCAN has no unique form for spins that can tilt. On 60 random magnets with small cells, in the DFT code but with smearing, older PAW data and coarser k-meshes, the spin–orbit part in its multicollinear form, which we trust less, differed from the projected form's by a median of 21%, and had the other sign for 6. In the projected form, second variation came within 10% of self-consistent runs for 56 of the 58 of those that had both."}, "notes": ["In the calculated order, spins are opposed in all of the Fe–Fe pairs at 3.68 Å and in none at 3.79 Å. The real crystal's pattern can be another.", "With so heavy an element, second variation can be a third off a self-consistent result.", "The anisotropy is for 0 K, and includes the dipolar energy. We haven't tested the orbital moments against measurements.", "An element's sites are numbered as they come in the structure.", "The remaining notes are on the crystal's structure and ground state.", "r²SCAN puts the magnetic metals Cr, Fe and Co too low in energy beside many of their compounds, so one that has been made can seem unstable, most of all where that element is among its competing phases.", "r²SCAN can give a metal moments that are too large, or that the real one lacks, and can choose the wrong order."], "values": {"anisotropy_constant_MJ_per_m3": -2.26, "anisotropy_energy_meV_per_magnetic_atom": -1.2, "easy_plane_at_right_angles_to": "c", "direction_is_clear_of_the_k_point_error": true, "orbital_moments_μB": {"spins along c": {"Fe": 0.057, "Rh3": 0.01, "Rh4": 0.01}, "spins along a": {"Fe": 0.059, "Rh3": 0.012, "Rh4": 0.012}}}, "structure": {"cell": {"a": 3.791, "c": 11.36}, "sites": [["Fe", "2g", 0, 0, 0.338], ["Rh", "1c", 0.5, 0.5, 0], ["Rh", "2e", 0, 0.5, 0.5], ["Rh", "2h", 0.5, 0.5, 0.3339], ["Rh", "4i", 0, 0.5, 0.1671], ["Ir", "1a", 0, 0, 0]], "relaxed_in": "r²SCAN", "starting_structure": "a calculated one from the Alexandria database"}, "ground_state": {"method": "r²SCAN", "program": "dft", "energy_above_hull_meV_per_atom": 25, "magnetic_order": "antiferromagnetic"}, "notes_on_the_results": {"notes": ["Spin–orbit coupling is added to the collinear state by second variation. In r²SCAN the spin moments within atomic spheres are Fe ±3.39, Rh3 ±0.31, Rh4 ±0.18 μB. The magnetic atoms are taken to be those of Fe.", "The spins lie in the plane at right angles to c. Along c they cost 1.15 meV per magnetic atom more, so K = −2.26 MJ/m³, to within about 0.30 from the k-points and how they are summed.", "In meV per magnetic atom, the energy along a less that along c is made of −0.74 from spin–orbit coupling in second variation with smearing, −0.31 from removing the smearing and −0.10 from the dipolar fields between the atoms (without a sample's shape). Half the change in each element's spin–orbit energy is Fe +0.01, Rh −0.28, Ir −0.38. That splits what two elements cause together equally between them, and would add up to the first part if second order were exact.", "Orbital moments are means over a site's atoms, projected on orthogonalised (Löwdin) atomic orbitals, in second variation, and positive where parallel to the atom's spin.", "The dipolar part is summed over the spin density of the run without spin–orbit coupling. It leaves out each atom's field on itself, taking an atom to be all the points that lie nearest to it.", "In its projected form, r²SCAN sees the spin density only along the direction that is being tested, so a tilt of the spins away from that direction has no exchange field.", "The finest k-mesh has 7,776 points. The directions' energies are summed on it by tetrahedra, which have no smearing but converge more slowly with the k-mesh. The density, the spin and orbital moments and the elements' shares have a Gaussian smearing of 0.1 eV. The PAW data and the cutoff, of 627 eV, are the defaults of the DFT code."]}, "run_times": {"this_property": ["r²SCAN single point (12 atoms, 288 k-points, spin-polarised): 46 s on 8 vCPUs (Intel Xeon).", "NumPy and SciPy, dipolar sum over the spin density: 8 s on 8 vCPUs (Intel Xeon).", "r²SCAN single point with force-theorem magnetic anisotropy, continued from the converged state, 2 runs (12 atoms, 288 k-points, spin-polarised): 6.8 min (2,304-point k-mesh for the non-self-consistent bands) and 16 min (7,776-point k-mesh for the non-self-consistent bands) on 8 vCPUs (Intel Xeon).", "Together these used 3.2 vCPU-hours."]}}